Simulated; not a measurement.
{"material": "amorphous Al₃O₃N", "defect": "interstitial Al", "method": "These results are calculated by density functional theory, in the hybrid HSE06 unless a key names another functional. The film is modelled by 6 periodic cells, with no surface, which were chosen from 12 for a low energy and a wide gap. First the learned potential PET-MAD-S 1.6 quenched them from the melt at about 60 K/ps, with springs to keep hot anions from pairing. r²SCAN then aged each by keeping whichever of over 100 local disturbances lowered it, and r²SCAN+rVV10 relaxed it to zero stress. Plain r²SCAN then relaxed its atoms once more. Each site is a random hollow of a cell. The film only relaxes about the defect, and isn't melted or annealed with it. The search can move the defect by a bond or more, and to another place at each charge. Our plane-wave PAW DFT code relaxed each charge at fixed volume and spin, first in r²SCAN (500 eV) from distorted starts and from the neighbouring charges' structures, and then in HSE06 (450 eV) from the best of those, at the k-point (¼, ¼, ¼), with Γ too for the band edges. Spin–orbit coupling and zero-point motion are left out. Charged cells have Kumagai and Oba's correction, and vertical levels that of Gake et al., both in our own code, with the film's dielectric constants from perturbation theory in r²SCAN, at Γ in one to three of its cells.", "known_error": "In our tests, mostly on vacancies, H and main-group guests in oxides and nitrides, a site's thermodynamic level in HSE06 moved by 0.05 eV in VASP at the same structures (root mean square), by 0.2 in a cell four times as large, and by 0.2 with 60% more starts, which moved a mean of six sites by 0.1. Most hardly moved, and a few by 1 eV or more. Those starts moved HSE06's vertical levels by 0.4 eV, and formation energies in both HSE06 and r²SCAN by 0.2, apart from two sites in Si₃N₄. Where we compared them, HSE06's gaps of such cells lay from about 1.5 eV under measured ones (SiO₂ and AlN) to about 1 over (Nb₂O₅), so whether a level near an edge is in a real film's gap isn't settled.", "check_against_measurements": "We found no measured level of an identified defect in an amorphous nitride. In HSE06, eleven vertical levels in amorphous oxides were 0.9 eV from measured absorption, photoemission and detrapping energies (root mean square), which misses our bar of 0.6, though an absorption also has the attraction that these leave out. The error in a change was 1.2 eV, against 2.1 for predicting none. HSE06's thermodynamic levels in two silicate glasses failed against redox potentials in melts: under 80% of pairs were in order, and changes were worse than predicting none. A melt compensates each charge and these cells don't, and the errors follow the defect's charge, by about 1 eV for each unit.", "definitions": "A level is the Fermi level at which two relaxed charges are equal in energy, whatever barrier lies between them. A vertical level keeps the atoms of its first charge, and has no attraction between electron and hole. Each method's edges are its own highest filled and lowest empty levels of the same cell with nothing added. They can be tail states, and they and the film's own traps can lie on the miscoordinated atoms that a fast quench leaves. U is the level at which a charge gains an electron less that at which it loses one. It is given only at sites where every carrier is on or beside the defect, so its mean needn't be the difference of the mean levels. A carrier counts as spread if under about half of it lies in a sphere of 15 atoms' volume. So small a cell can't hold a shallow, hydrogen-like state. A state with no unpaired electron is spin-restricted. Each method has its own state of each charge, which is the lowest that it found, except that one with a spread carrier has to be 0.7 eV lower to count, and one with a carrier trapped elsewhere 0.5 eV. Charges that weren't tried can be lower, as the film itself can trap further carriers. A bond is any contact within 0.45 Å of the covalent radii's sum that no third atom bridges at over 80°. Formation energies have the Fermi level at the method's own valence edge, and exchange atoms with fcc Al. They leave out what the glass itself gained, where undoing the defect shows a gain. An atom's spin or share is that in its Voronoi cell.", "charges_tried": ["+3", "+2", "+1"], "site": "6 of 6", "place_angstrom": [7.85, 2.75, 7.54], "the_host_cells_atoms_by_number_of_bonds_in_r2scan": {"Al": {"4": 30, "5": 16, "6": 2}, "N": {"3": 3, "4": 13}, "O": {"3": 41, "4": 7}}, "structure_before_relaxing_made_from_the_r2scan_host": {"lattice_angstrom": [[10.571, -0.073, -0.04], [-0.075, 10.86, 0.079], [-0.041, 0.079, 10.579]], "positions_angstrom": {"Al1": [8.94, 5.71, 9.36], "Al2": [2.01, 1.91, 4.9], "Al3": [0.2, 10.23, 4.51], "Al4": [6.07, 4.54, 8.64], "Al5": [5.34, 1.67, 9.8], "Al6": [-0.13, 4.74, 6.77], "Al7": [8.74, 5.24, 4.25], "Al8": [7.99, 3.13, 10.71], "Al9": [10.03, 6.71, 1.65], "Al10": [9.63, 2.26, 4.95], "Al11": [1.57, 8.31, 3.0], "Al12": [0.08, 1.65, 10.36], "Al13": [0.91, 4.6, 4.06], "Al14": [5.03, 9.9, 1.09], "Al15": [8.02, 10.0, 6.24], "Al16": [2.28, 0.01, 1.42], "Al17": [7.71, 8.81, 0.85], "Al18": [6.19, 1.69, 6.81], "Al19": [2.73, 2.69, -0.15], "Al20": [0.58, 1.85, 7.75], "Al21": [6.01, 4.5, 5.49], "Al22": [3.66, 4.23, 3.68], "Al23": [4.29, 7.11, 2.81], "Al24": [0.39, 4.37, 10.06], "Al25": [3.97, 7.96, 8.19], "Al26": [6.89, 2.9, 3.47], "Al27": [0.96, 7.15, 8.51], "Al28": [0.68, 9.63, 7.32], "Al29": [5.46, 6.88, 0.22], "Al30": [6.91, 6.31, 2.73], "Al31": [8.07, 0.53, 8.9], "Al32": [3.58, 2.64, 7.57], "Al33": [5.37, 4.1, 1.15], "Al34": [3.34, 5.34, 9.46], "Al35": [7.77, 6.62, 6.83], "Al36": [6.03, 8.68, 5.1], "Al37": [4.52, 1.37, 3.05], "Al38": [3.59, 10.78, 6.03], "Al39": [0.26, 7.02, 5.55], "Al40": [7.05, 8.45, 8.53], "Al41": [7.52, 11.0, 3.33], "Al42": [3.05, -0.09, 9.0], "Al43": [10.13, 9.89, 1.95], "Al44": [3.09, 5.43, 6.42], "Al45": [9.74, 9.33, 10.04], "Al46": [2.92, 8.38, 5.62], "Al47": [2.58, 8.2, 10.83], "Al48": [1.9, 5.64, 1.59], "N49": [0.14, 8.69, 8.81], "N50": [0.01, 5.43, 8.49], "N51": [9.47, 8.42, 1.13], "N52": [4.31, 8.11, 1.16], "N53": [7.45, 0.49, 7.2], "N54": [2.71, 7.12, 9.28], "N55": [7.9, 9.62, 9.66], "N56": [7.01, 4.77, 4.01], "N57": [1.32, 5.42, 5.65], "N58": [7.09, 8.33, 6.63], "N59": [5.13, 5.26, 10.09], "N60": [9.25, 6.0, 5.9], "N61": [1.43, 7.4, 1.42], "N62": [3.48, 4.44, 7.88], "N63": [2.2, 4.49, 0.18], "N64": [1.21, 10.09, 2.79], "O65": [1.08, 2.79, 9.23], "O66": [9.74, 1.16, 8.77], "O67": [9.87, 5.59, 0.27], "O68": [1.92, 9.99, 5.71], "O69": [6.73, 9.95, 1.81], "O70": [4.72, 3.17, 2.85], "O71": [8.3, 1.82, 3.95], "O72": [3.13, 5.62, 2.83], "O73": [9.85, 9.91, 6.1], "O74": [6.52, 5.28, 7.01], "O75": [3.47, 1.07, 4.45], "O76": [7.2, 1.65, 10.07], "O77": [4.47, 1.2, 6.82], "O78": [6.24, 2.77, 5.45], "O79": [7.74, 4.36, 9.42], "O80": [10.08, 2.88, 6.63], "O81": [7.02, 7.21, 0.99], "O82": [1.45, 0.26, 8.03], "O83": [3.75, 7.12, 6.61], "O84": [4.87, 10.8, 10.08], "O85": [4.46, 9.4, 5.41], "O86": [5.84, 7.48, 3.78], "O87": [4.27, 4.78, 5.21], "O88": [4.53, 2.68, 0.38], "O89": [7.04, 3.47, 1.54], "O90": [7.08, 10.03, 4.72], "O91": [3.51, 9.62, 7.82], "O92": [3.01, 7.87, 3.92], "O93": [5.48, 7.89, 9.13], "O94": [0.49, 5.39, 2.6], "O95": [2.13, 3.34, 3.87], "O96": [10.22, -0.06, 0.38], "O97": [9.8, 2.95, 0.26], "O98": [0.29, 8.17, 4.24], "O99": [2.08, 2.31, 6.61], "O100": [2.36, 9.97, 10.57], "O101": [8.01, 6.91, 8.58], "O102": [8.71, 6.39, 2.9], "O103": [9.22, 10.39, 3.33], "O104": [3.4, 1.7, 9.1], "O105": [0.41, 1.23, 4.7], "O106": [5.68, 2.77, 8.27], "O107": [5.38, 5.71, 2.01], "O108": [9.87, 3.87, 4.27], "O109": [1.27, 7.86, 6.74], "O110": [6.21, 1.24, 3.05], "O111": [3.98, 0.13, 1.93], "O112": [1.74, 1.57, 0.8], "Al113": [7.85, 2.75, 7.54]}}, "gap_in_hse06_ev": 3.96, "gap_in_r2scan_ev": 3.12, "levels": [{"charges": "+3/+2", "above_valence_edge_in_hse06_ev": 1.21, "below_conduction_edge_in_hse06_ev": 2.76, "above_valence_edge_in_r2scan_ev": 0.53}, {"charges": "+2/+1", "above_valence_edge_in_hse06_ev": 1.32, "below_conduction_edge_in_hse06_ev": 2.64, "above_valence_edge_in_r2scan_ev": 0.8}], "vertical_levels": [{"from_charge": "+3", "to_charge": "+2", "above_valence_edge_in_hse06_ev": 3.31, "below_conduction_edge_in_hse06_ev": 0.65}, {"from_charge": "+2", "to_charge": "+3", "above_valence_edge_in_hse06_ev": -1.14, "below_conduction_edge_in_hse06_ev": 5.1, "notes_on_hse06": ["Here it lies within the valence band."]}, {"from_charge": "+2", "to_charge": "+1", "above_valence_edge_in_hse06_ev": 2.71, "below_conduction_edge_in_hse06_ev": 1.26}, {"from_charge": "+1", "to_charge": "+2", "above_valence_edge_in_hse06_ev": -0.11, "below_conduction_edge_in_hse06_ev": 4.07, "notes_on_hse06": ["Here it lies within the valence band."]}], "u_by_charge_in_hse06_ev": {"+2": 0.11}, "states_in_hse06": [{"charge": "+3", "unpaired_electrons": 0, "lowest_of_the_charges_tried_at_fermi_levels": "below 1.21 eV", "formation_energy_in_r2scan_ev": -2.68, "correction_included_in_hse06_ev": 2.13, "bonds_of_the_added_Al": "O at 1.74, O at 1.88, O at 1.88, N at 1.91 Å", "Al_atoms_that_moved_over_1.2_angstrom_and_may_have_moved_the_defect": 1, "other_minima": [{"uncorrected_energy_over_this_in_hse06_ev": 0.15, "unpaired_electrons": 0}], "unpaired_electrons_tried_in_either_method": [0, 2], "starts": {"HSE06": 2, "r²SCAN": 16}, "largest_force_ev_per_angstrom": 0.015, "relaxed_positions_of_atoms_that_moved_over_0.15_angstrom": {"Al3": [0.42, 10.18, 4.57], "Al4": [5.93, 4.59, 8.57], "Al7": [8.82, 4.99, 4.16], "Al10": [9.78, 1.82, 3.63], "Al18": [6.2, 1.62, 6.99], "Al20": [0.83, 1.93, 7.74], "Al21": [6.27, 4.35, 5.59], "Al22": [3.81, 4.23, 3.68], "Al26": [6.81, 2.95, 2.99], "Al31": [8.0, 0.38, 9.13], "Al33": [5.26, 4.2, 1.02], "Al41": [7.44, 11.03, 3.2], "N53": [7.62, 0.52, 7.26], "N56": [7.06, 4.53, 3.98], "N60": [9.29, 5.86, 5.81], "N62": [3.62, 4.46, 7.92], "O66": [9.5, 1.39, 8.74], "O71": [8.28, 1.93, 2.81], "O78": [7.21, 2.9, 6.29], "O79": [7.74, 4.28, 9.25], "O80": [10.15, 2.92, 6.83], "O87": [4.45, 4.49, 5.3], "O89": [6.91, 3.58, 1.29], "O90": [7.25, 10.0, 4.65], "O102": [8.68, 6.24, 2.9], "O103": [9.34, 10.76, 3.33], "O105": [0.54, 1.21, 4.59], "O108": [9.97, 3.55, 4.12], "O110": [6.17, 1.28, 3.55], "Al113": [8.64, 2.14, 7.24]}}, {"charge": "+2", "unpaired_electrons": 1, "carriers": "on or beside the defect", "lowest_of_the_charges_tried_at_fermi_levels": "above 1.21 eV and below 1.32 eV", "formation_energy_in_r2scan_ev": -2.15, "correction_included_in_hse06_ev": 1.04, "bonds_of_the_added_Al": "O at 1.77, O at 1.81, N at 1.91, Al at 2.74 Å", "Al_atoms_that_moved_over_1.2_angstrom_and_may_have_moved_the_defect": 2, "atoms_with_most_spin": [{"atom": "Al113", "spin": 0.39}, {"atom": "Al10", "spin": 0.25, "from_the_added_atom_angstrom": 2.7, "bonds": "O at 1.74, O at 1.77, O at 1.86, O at 1.99, Al at 2.74 Å"}], "unpaired_electrons_tried_in_either_method": [1], "starts": {"HSE06": 1, "r²SCAN": 18}, "largest_force_ev_per_angstrom": 0.037, "relaxed_positions_of_atoms_that_moved_over_0.15_angstrom": {"Al3": [0.44, 10.17, 4.6], "Al7": [8.78, 5.03, 4.16], "Al10": [9.64, 1.75, 3.82], "Al18": [6.15, 1.69, 7.06], "Al21": [6.16, 4.43, 5.51], "Al26": [6.82, 2.95, 2.96], "Al33": [5.26, 4.22, 0.99], "Al41": [7.43, 11.03, 3.17], "N53": [7.65, 0.62, 7.15], "N56": [7.02, 4.58, 3.92], "N60": [9.25, 5.87, 5.82], "O71": [8.3, 1.91, 2.73], "O78": [6.94, 2.9, 6.05], "O80": [9.98, 2.91, 6.91], "O87": [4.37, 4.57, 5.26], "O89": [6.89, 3.57, 1.27], "O90": [7.21, 9.99, 4.62], "O103": [9.3, 10.71, 3.39], "O105": [0.56, 1.18, 4.56], "O108": [9.89, 3.57, 4.17], "O110": [6.17, 1.29, 3.49], "Al113": [8.54, 2.08, 6.31]}}, {"charge": "+1", "unpaired_electrons": 0, "carriers": "on or beside the defect", "lowest_of_the_charges_tried_at_fermi_levels": "above 1.32 eV", "formation_energy_in_r2scan_ev": -1.35, "correction_included_in_hse06_ev": 0.32, "bonds_of_the_added_Al": "O at 1.84, O at 1.86, N at 1.96, Al at 2.46 Å", "Al_atoms_that_moved_over_1.2_angstrom_and_may_have_moved_the_defect": 1, "unpaired_electrons_tried_in_either_method": [0, 2], "starts": {"HSE06": 1, "r²SCAN": 33}, "largest_force_ev_per_angstrom": 0.02, "relaxed_positions_of_atoms_that_moved_over_0.15_angstrom": {"Al3": [0.36, 10.18, 4.55], "Al7": [8.78, 5.05, 4.18], "Al10": [9.55, 1.79, 4.01], "Al18": [6.11, 1.68, 7.09], "Al21": [6.14, 4.42, 5.51], "Al26": [6.94, 2.93, 2.96], "Al33": [5.25, 4.19, 1.03], "Al41": [7.48, 11.01, 3.18], "N53": [7.57, 0.6, 7.2], "N56": [7.03, 4.57, 3.93], "O71": [8.39, 1.86, 2.67], "O78": [6.84, 2.89, 6.07], "O80": [9.91, 2.93, 6.95], "O87": [4.36, 4.6, 5.25], "O89": [6.91, 3.58, 1.28], "O103": [9.28, 10.53, 3.4], "O105": [0.57, 1.17, 4.46], "O106": [5.61, 2.79, 8.42], "O108": [9.9, 3.64, 4.18], "O110": [6.2, 1.31, 3.41], "Al113": [8.49, 2.02, 6.21]}}]}